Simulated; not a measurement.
{"formula": "KBr", "space_group": "Fm-3m", "property": "relaxed structure and ground state", "method": {"name": "r²SCAN+D4", "program": "dft", "in_general": "The crystal is relaxed with density functional theory in a plane-wave PAW code, using r²SCAN+D4, with spin. That is r²SCAN, a meta-GGA functional, with the D4 correction for dispersion forces. DFT starts from a learned potential's guess (PET-MAD or PET-OMat) where that lies near the starting structure, and from the starting structure too where the guess goes far. A few collinear magnetic orders are tried wherever a moment survives, and the relaxation keeps the starting symmetry unless such an order lowers it. All this is at 0 K, for perfectly ordered crystals, without zero-point energy, spin–orbit coupling or a Hubbard U. D4 adds an attraction between pairs of atoms, whose strength goes by their elements, their numbers of neighbours and their estimated charges, and a term for triples. For many elements the pairs' strength can change abruptly with the number of neighbours, which put steps of up to 40 meV per atom in the energies of their measured crystals as we scaled the cells. Such steps turned up with Be, Na, Mg, K, Ca, Cr, Mn, Fe, Co, Ni, Rb, Sr, Tc, Ru, Pd, In, Sn, Cs, Ba, Eu, Re, Os, Tl and Pb, though seldom with some of them. Smaller ones, of up to about 7 meV per atom, also turned up with some of the other elements, most often Mo and W."}, "notes": ["The dispersion term of r²SCAN+D4 can change abruptly with an atom's number of neighbours. As we scaled measured crystals' cells, this put steps of up to 12 meV per atom in the energies of some with K. We didn't check this crystal or its elements' references for such a step. One could make its cell and energy wrong."], "structure": {"cell": {"a": 6.58}, "sites": [["K", "4a", 0, 0, 0], ["Br", "4b", 0.5, 0.5, 0.5]], "relaxed_in": "r²SCAN+D4", "starting_structure": "a measured one from the Crystallography Open Database", "before_relaxation": {"space_group": "Fm-3m", "cell": {"a": 6.585}, "sites": [["K", "4a", 0, 0, 0], ["Br", "4b", 0.5, 0.5, 0.5]]}}, "values": {"volume_Å3_per_atom": 35.61, "density_g_per_cm3": 2.77, "formation_energy_eV_per_atom": -1.979, "band_gap_eV": 5.1, "least_direct_gap_eV": 5.1, "magnetic_order": "none"}, "measured": ["Measured at an unlisted temperature: a = 6.600 Å (Wyckoff, Crystal Structures, volume 1, 1963; COD 9008650). The relaxed volume is 0.9% smaller.", "The calculation began from the structure of COD 9009734 (the Crystallography Open Database).", "That cell is probably in kX units, and so 0.2% too short, which makes its volume 0.6% too small."], "notes_on_the_results": {"notes": ["Relaxed KBr: space group Fm-3m, 2 atoms in the primitive cell, 35.61 Å³ per atom, 2.77 g/cm³", "Neighbours: K has 6 Br at 3.29 Å [KBr₆ octahedron]. Br has 6 K at 3.29 Å.", "Formation energy: −1.979 eV per atom, from bcc K (space group Im-3m) and solid Br₂ (space group Cmce).", "Magnetism: no moments survive from a start with parallel spins.", "Band gap (r²SCAN+D4): 5.10 eV, direct, at Γ."]}, "run_times": {"this_calculation": ["r²SCAN+D4 single point (2 atoms, 5×5×5 k-mesh, spin-polarised): 2 s on 4 vCPUs (Intel Xeon).", "r²SCAN+D4 relaxation, 2 runs (2 atoms): 3 s (5×5×5 k-mesh, 4 steps) and 3 s (8×8×8 k-mesh, 2 steps) on 4 vCPUs (Intel Xeon).", "r²SCAN+D4 single point with band energies, 2 runs (2 atoms, 5×5×5 k-mesh): 1 s (bands at 47 k-points) and 1 s (bands at 2 k-points) on 4 vCPUs (Intel Xeon).", "Together these used 40 vCPU-seconds."]}}